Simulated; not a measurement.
{"formula": "YCuSe2", "space_group": "C2/m", "property": "point defect", "of": {"defect": "Ni on Cu's site"}, "method": {"name": "r²SCAN supercell at one k-point, searched from several starting structures in PBEsol, corrected for its size, and set against HSE06's band edges", "program": "VASP 6.6.1, with our DFT code for the band edges and the permittivity, and pydefect 0.10.1 for the correction", "known_error": "Twenty-nine levels of Ti to Cu, nearly all in tetrahedral semiconductors, were 0.2 eV from measured ones on average, but both in gaps of over 3.5 eV were 0.8 too high; formation energies were 0.5 eV off for Schottky and Frenkel pairs, nearly all in halides, and a like calculation of neutral oxygen vacancies was 0.8 eV off."}, "notes": ["Charges from +3 to −1 were calculated, in a supercell of 48 atoms whose images lie 9.6 Å apart. There, at one mean-value k-point, away from Γ, VASP relaxed 24 defect structures with PBEsol, and then, with r²SCAN, the best at each charge that the defect held. A relaxation stops, often at its first step in the second functional, once it is predicted to gain under 4 meV more in the first or 8 meV in the second, and that gain is counted. One that runs out of steps may have up to 50 meV left. The size correction (after Kumagai and Oba) uses a static permittivity of 11.2 to 15.9 by axis.", "Where Ni has a partly filled d or f shell, its levels are less sure, since r²SCAN misplaces such a shell.", "Only the nearest neighbours are listed, so longer bonds may be left out.", "The remaining notes are on the crystal's structure and ground state.", "r²SCAN puts Cu's and Ag's filled d levels too high, so such a compound's gap is typically 0.6 to 1.1 eV too narrow, and can close."], "caution": "Some of these results are doubtful; see the notes after them.", "structure": {"cell": {"a": 14.556, "b": 4.07, "c": 7.088, "beta": 117.98}, "sites": [["Y", "4i", 0.2496, 0, 0.255], ["Cu", "4i", 0.0642, 0, 0.4056], ["Se", "4i", 0.1267, 0, 0.7954], ["Se", "4i", 0.3805, 0, 0.7058]], "relaxed_in": "r²SCAN", "starting_structure": "a guess, made by putting other elements into another crystal's structure, and relaxing or resizing it with learned potentials"}, "values": {"host_band_gap_eV": 1.97, "stable_charges": [1, 0, -1], "transition_levels": [{"charges": "+1/0", "above_valence_band_eV": 0.5, "below_conduction_band_eV": 1.47}, {"charges": "0/-1", "above_valence_band_eV": 1.14, "below_conduction_band_eV": 0.83}], "formation_energy_with_fermi_level_at_valence_band_top_eV": {"+1": 0.22, "0": 0.72, "-1": 1.86}, "formation_energy_with_fermi_level_in_mid_gap_eV": 0.72, "growth_for_these_energies": {"favours_the_defect": "most", "chemical_potentials_from_elements_at_0_K_eV": {"Ni": -0.22, "Cu": 0.0}, "in_equilibrium_with": ["elemental Cu", "solid Cu₃Se₂ from the Materials Project", "solid CuNi₂Se₄ from Alexandria"]}, "unpaired_electrons": {"+1": 2, "0": 1, "-1": 0}, "capture_of_a_carrier": {"charge_before": -1, "captures": "hole", "zero_phonon_line_eV": 1.14, "relaxation_energy_eV": 0.23, "mean_phonon_energy_meV": 21, "huang_rhys_factor": 11.2, "classical_barrier_to_nonradiative_capture_eV": 0.88, "emission_peak_if_radiative_eV": 0.9, "emission_width_at_300_K_eV": 0.26}}, "ground_state": {"method": "r²SCAN", "program": "our DFT code", "energy_above_hull_meV_per_atom": 3, "magnetic_order": "none"}, "notes_on_the_results": {"notes": ["Aligned by the mean electrostatic potential, HSE06's valence-band top lies 0.46 eV below r²SCAN's, and its conduction-band bottom 0.09 eV above r²SCAN's, whose gap is 1.42 eV with the supercell's settings. Unless it is said below, a deep level stays put while those edges move, so its depth changes by that edge's shift.", "At a charge of +1, with two unpaired electrons and 68% of the atoms' spin on one Ni, it has 4 Se at 2.39 to 2.45 Å and 1 Cu at 2.65 Å, where Cu had 4 Se at 2.46 Å and 1 Cu at 2.76 Å. At a charge of 0, with one unpaired electron and 86% of the atoms' spin on one Ni, it has 4 Se at 2.43 to 2.47 Å and 1 Cu at 2.70 Å, where Cu had 4 Se at 2.46 Å and 1 Cu at 2.76 Å. At a charge of −1, it has 4 Se at 2.38 to 2.55 Å and 1 Cu at 2.80 Å, where Cu had 4 Se at 2.46 Å and 1 Cu at 2.76 Å.", "These energies put the crystal 3 meV per atom above its competing phases of other formulas, which is within the functional's error, so it is taken as level with them, which narrows the chemical potentials' range or fixes them.", "At a charge of −1 the defect can capture a hole from the valence-band top, which frees 1.14 eV. The atoms then move, by 2.2 amu^½ Å in mass-weighted distance, and give 0.23 eV to phonons, so the emission peaks at 0.90 eV. Of that relaxation, 0.08 eV is the correction for the cell's size, mostly for the ions' polarisation beyond it. The motion and its forces are only those within the cell. By the forces that set off that motion, the phonons' mean energy is 21 meV, and so the Huang–Rhys factor is 11. That makes the band 0.16 eV wide at half its height in the cold, and 0.26 eV at 300 K. The two states' parabolas cross 0.88 eV up, which is the classical barrier to capture without light. Any error in HSE06's gap passes into these energies. Stiff modes rule the phonons' mean energy, so the Huang–Rhys factor is a lower bound. This isn't the light of a transition within Ni's own d or f shells, which wasn't calculated. In our tests in GaN, this method's emission peaks were 0.15 to 0.9 eV too low.", "With the Fermi level at the valence-band top, the formation energy is 2.67 eV at a charge of +3. By these runs that charge is never stable, and in a larger cell the defect may not keep it.", "With the Fermi level less than 0.11 eV below the conduction-band bottom its energy is below zero, so it would form until it had pushed the Fermi level back."]}, "run_times": {"this_property": ["Our DFT code, r²SCAN single point (8 atoms, 48 k-points): 8 s on 4 vCPUs (Intel Xeon).", "Our DFT code, HSE06 single point with band energies (8 atoms, 108 k-points, bands at 2 k-points): 66 s on 16 vCPUs (AMD EPYC).", "Our DFT code, r²SCAN single point with band energies (8 atoms, 108 k-points, bands at 4 k-points): 11 s on 4 vCPUs (Intel Xeon).", "Our DFT code, r²SCAN DFPT Γ-point phonons, permittivity and Born charges with their ground state (8 atoms, 135 k-points, further k-points of its own for the field's response): 59 s on 16 vCPUs (AMD EPYC).", "pydefect, finite-size charge corrections, 27 runs: 2 to 4 s each on 4 vCPUs, summing to 62 s.", "Its runs, timed or not, include those on the perfect crystal, and any on an element, but not those behind its hull of competing phases."]}}